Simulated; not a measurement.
{"formula": "BaSrMgAsP", "space_group": "Cmc2_1", "property": "Seebeck coefficient against doping and temperature", "of": {"carriers": "electrons"}, "method": {"name": "Boltzmann equation at a constant relaxation time, on r²SCAN's bands with spin–orbit coupling and without rVV10", "program": "The DFT code and BoltzTraP2 26.3.1", "known_error": "In our only tests with gaps over 1 eV in r²SCAN, on three oxides and TiCoSb, whose gaps reach 2.2 eV, it fell short of all 14 measured coefficients, typically by a third. Our checks add no k-points between the lines that a note describes, so a value can occasionally be off by several times what they show, above all where many bands cross near an edge, as in a supercell."}, "notes": ["Each mass is that of one parabolic band with as many electrons and the same conductivity or Seebeck coefficient.", "The values without an axis are for grains of all orientations side by side.", "While one sign of carrier conducts, the coefficient depends on how the relaxation time changes with energy, and not on its length. The second set of values has scattering in proportion to the density of states, which in doped crystals missed measurements by more, nearly always falling short, and sometimes had the wrong sign.", "Doping only moves the Fermi level in the static crystal's bands, which is crude at 10²¹ per cm³. Phonon drag and polarons are left out, and whether the crystal can be so doped or so heated isn't calculated.", "The remaining notes are on the crystal's structure and ground state.", "The gap in r²SCAN+rVV10 is typically 20 to 30% too narrow, by our tests."], "caution": "Some of these results are doubtful; see the notes after them.", "structure": {"cell": {"a": 4.484, "b": 17.455, "c": 7.426}, "sites": [["Ba", "4a", 0, 0.1996, 0], ["Sr", "4a", 0, 0.0311, 0.3045], ["Mg", "4a", 0, 0.409, 0.155], ["As", "4a", 0, 0.1649, 0.5683], ["P", "4a", 0, 0.4462, 0.5091]], "relaxed_in": "r²SCAN+rVV10", "starting_structure": "a calculated one from the Open Quantum Materials Database"}, "values": {"net_doping_per_cm3": [1e+18, 1e+19, 1e+20, 1e+21], "seebeck_coefficient_microvolt_per_K": {"300 K": [-398, -208, -67, -30], "600 K": [-491, -296, -127, -60], "900 K": [-555, -360, -182, -88]}, "seebeck_coefficient_with_scattering_by_density_of_states_microvolt_per_K": {"300 K": [-350, -164, -37, -4], "600 K": [-436, -242, -74, 11], "900 K": [-486, -290, -107, 7]}, "seebeck_coefficient_by_axis_microvolt_per_K": {"a": {"300 K": [-398, -208, -68, -29], "600 K": [-492, -297, -128, -57], "900 K": [-555, -359, -181, -81]}, "b": {"300 K": [-396, -206, -65, 12], "600 K": [-486, -291, -117, -10], "900 K": [-538, -342, -158, -44]}, "c": {"300 K": [-397, -207, -66, -44], "600 K": [-492, -297, -132, -84], "900 K": [-568, -374, -203, -119]}}, "conductivity_over_relaxation_time_1e18_per_ohm_m_s": {"300 K": [0.073, 0.72, 6.6, 40], "600 K": [0.068, 0.68, 6.2, 39], "900 K": [0.062, 0.61, 5.7, 37]}, "conductivity_over_relaxation_time_by_axis_1e18_per_ohm_m_s": {"a": {"300 K": [0.15, 1.5, 13, 79], "600 K": [0.14, 1.4, 13, 77], "900 K": [0.13, 1.3, 12, 73]}, "b": {"300 K": [0.032, 0.32, 2.8, 8.6], "600 K": [0.029, 0.29, 2.6, 8.6], "900 K": [0.025, 0.25, 2.2, 8.6]}, "c": {"300 K": [0.039, 0.39, 3.5, 32], "600 K": [0.036, 0.36, 3.3, 30], "900 K": [0.034, 0.34, 3.2, 30]}}, "undoped_seebeck_coefficient_microvolt_per_K": {"600 K": -427, "900 K": -329}, "undoped_seebeck_coefficient_with_scattering_by_density_of_states_microvolt_per_K": {"600 K": -814, "900 K": -618}, "undoped_seebeck_coefficient_by_axis_microvolt_per_K": {"a": {"600 K": -770, "900 K": -543}, "b": {"600 K": -279, "900 K": -186}, "c": {"600 K": 195, "900 K": 62}}, "undoped_conductivity_over_relaxation_time_1e18_per_ohm_m_s": {"600 K": 1.9e-05, "900 K": 0.0022}, "undoped_conductivity_over_relaxation_time_by_axis_1e18_per_ohm_m_s": {"a": {"600 K": 3.2e-05, "900 K": 0.0039}, "b": {"600 K": 8.7e-06, "900 K": 0.001}, "c": {"600 K": 1.5e-05, "900 K": 0.0018}}, "undoped_carriers_of_each_sign_per_cm3": {"600 K": 190000000000000.0, "900 K": 2.5e+16}, "fermi_level_above_the_conduction_band_bottom_eV": {"300 K": [-0.05, 0.02, 0.15, 0.47], "600 K": [-0.17, -0.04, 0.13, 0.46], "900 K": [-0.3, -0.12, 0.1, 0.44]}, "conductivity_mass_in_electron_masses": {"300 K": [0.39, 0.39, 0.43, 0.71], "600 K": [0.41, 0.42, 0.45, 0.73], "900 K": [0.46, 0.46, 0.49, 0.76]}, "seebeck_mass_in_electron_masses": {"300 K": [0.47, 0.48, 0.49, 1.0], "600 K": [0.49, 0.49, 0.52, 1.0], "900 K": [0.54, 0.54, 0.59, 1.0]}, "highest_power_factor_over_relaxation_time_1e10_W_per_m_K2_s": {"300 K": 4.0, "600 K": 14, "900 K": 29}, "doping_at_that_power_factor_per_cm3": {"300 K": 7e+20, "600 K": 1e+21, "900 K": 1e+21}, "seebeck_coefficient_at_that_power_factor_microvolt_per_K": {"300 K": -36, "600 K": -60, "900 K": -88}, "with_a_coefficient_of_at_least_100_microvolt_per_K": {"highest_power_factor_over_relaxation_time_1e10_W_per_m_K2_s": {"300 K": 3.6, "600 K": 10, "900 K": 27}, "doping_at_that_power_factor_per_cm3": {"300 K": 3e+19, "600 K": 1e+20, "900 K": 6e+20}, "seebeck_coefficient_at_that_power_factor_microvolt_per_K": {"300 K": -134, "600 K": -123, "900 K": -101}}, "gap_of_these_bands_eV": 1.27}, "ground_state": {"method": "r²SCAN+rVV10", "program": "dft", "energy_above_hull_meV_per_atom": 3, "magnetic_order": "none"}, "notes_on_the_results": {"notes": ["The bands have a gap of 1.27 eV, against a gap of 1.29 eV without spin–orbit coupling.", "Within 0.3 eV of their bottom, the conduction bands have minima at the zone-boundary point k = (0, 1, 0) (one valley). Here k is in the reciprocal axes of the conventional cell. Valleys with a barrier of under 15 meV between them count as one. Where two bands cross, the interpolation can make the crossing look like a valley.", "The sums count the calculated bands' states within 1.2 eV of the band edges, with BoltzTraP2's limit on the Fermi function's argument (fd._FD_XMAX) set to 60. For the second set, our script finds the mean squared velocity at each energy in bins of 0.005 meV, on up to eight randomly shifted k-meshes.", "BoltzTraP2 interpolated the bands from 316 k-points that symmetry leaves distinct, and misses further points near the edges by about 1 meV. The crystal's lattice planes lie up to 8.7 Å apart, so each k-point near a band edge was put on a line of 16 across the zone, at right angles to those planes. As a check, the sums were repeated with lines of half as many, and with a Fourier series that is smoother from one line to the next, each time with other random shifts. That changes the given tables of Seebeck coefficients and conductivities by 2% or less, with a coefficient's size taken as at least 86 μV/K and at most 500.", "The undoped values hang on the gap, and the coefficient above all on the assumption that electrons and holes have the same relaxation time. At 600 and 900 K they hold only for a perfect crystal, since a real one's defects can outnumber so few carriers. At 300 K so few carriers cross the gap that they aren't given.", "The highest power factor is sought among the dopings of 10¹⁷ to 10²¹ per cm³ that give the coefficient the carriers' own sign, and leave the Fermi level within 0.5 eV of the gap. At 600 and 900 K it is still rising at one of those limits. At 300, 600 and 900 K its coefficient is under 100 μV/K in size, so the carriers' own conduction of heat would leave a poor thermoelectric."]}, "run_times": {"this_property": ["r²SCAN single point, 2 runs (10 atoms): 10 s (36 k-points) and 21 s (160 k-points) on 4 vCPUs (AMD EPYC).", "r²SCAN single point with band energies, 2 runs (10 atoms, 36 k-points): 17 s (bands at 8 k-points) and 27 s (bands at 62 k-points) on 4 vCPUs (AMD EPYC).", "r²SCAN+SOC single point with band energies, 3 runs (10 atoms, 36 k-points): from 28 s (bands at 54 k-points) to 49 s (bands at 37 k-points) on 16 vCPUs (Intel Xeon), summing to 1.9 min.", "r²SCAN+SOC single point with band energies (10 atoms, 36 k-points, bands at 177 k-points): 77 s on 16 vCPUs (Intel Xeon).", "BoltzTraP2, band interpolation and Boltzmann transport, 3 runs (10 atoms, 22 bands): from 17 s to 19 s (both of those: 316 irreducible k-points) on 4 vCPUs (Intel Xeon), summing to 54 s.", "BoltzTraP2, band interpolation and search for valleys (10 atoms, 22 bands, 145 irreducible k-points): 2 s on 4 vCPUs (Intel Xeon).", "Together these used 60 vCPU-minutes."]}}